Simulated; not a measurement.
{"formula": "IrSbTe", "space_group": "P2_13", "property": "electronic permittivity and Born charges", "method": {"name": "HSE06 perturbation theory, with the ions held, on the structure from r²SCAN", "program": "dft", "known_error": "In our tests of HSE06 on 19 crystals without moments, the electronic permittivity was typically 2% from the measured one, and at worst 35% too low."}, "notes": ["Those differ slightly, which adds to the error of any difference between the runs, and can by itself fail a check.", "The structure's stability wasn't tested in HSE06.", "The values leave out spin–orbit coupling."], "caution": "Some of these results are doubtful; see the notes after them.", "values": {"electronic_permittivity": null, "refractive_index": null, "principal_refractive_indices": null, "birefringence": null, "reflectance_below_the_gap": null, "electronic_polarisability_Å3_per_formula_unit": null, "electronic_permittivity_tensor": null, "born_charges_e": null}, "structure": {"cell": {"a": 6.448}, "sites": [["Ir", "4a", 0.0021, 0.0021, 0.0021], ["Sb", "4a", 0.6268, 0.6268, 0.6268], ["Te", "4a", 0.3749, 0.3749, 0.3749]], "relaxed_in": "r²SCAN", "starting_structure": "a calculated one from the Materials Project"}, "ground_state": {"method": "r²SCAN", "program": "dft", "energy_above_hull_meV_per_atom": 0, "magnetic_order": "none"}, "notes_on_the_results": {"notes": ["The numbers that follow are only as calculated, and are too unsure to count as results. The response to a field didn't converge with the k-points of our usual mesh, nor with those of a finer one.", "Electronic permittivity ε∞, with the ions held: 16.10. Well below the gap and above the vibrations, the mean gives a refractive index of 4.013.", "Born charges in e, as means over directions: Ir −4.49 (principal values −5.76, −3.86 and −3.86), Sb +3.30 (principal values +3.08, +3.08 and +3.75), Te +1.19 (principal values +1.06, +1.06 and +1.46).", "Where the gap without exact exchange is narrow or closed, as it is here, HSE06's electronic permittivity can be far off.", "The remaining notes are on the crystal's structure and ground state.", "Without spin–orbit coupling, a narrow gap in r²SCAN of a compound of Sb, Te, Hg or Tl can be too wide as well as too narrow."]}, "run_times": {"this_property": ["HSE06 single point (12 atoms, 32 k-points): 19 s on 16 vCPUs (AMD EPYC).", "HSE06 DFPT permittivity and Born charges with their ground state, 2 runs (12 atoms): 17 min (128 k-points) and 20 min (32 k-points, 144-point k-mesh for the field's response in a reduced basis, 2×2×2 k-mesh for the exact exchange in that response) on 32 vCPUs (AMD EPYC).", "r²SCAN DFPT permittivity and Born charges with their ground state (12 atoms, 32 k-points): 2.0 min on 4 vCPUs (AMD EPYC).", "r²SCAN DFPT permittivity and Born charges with their ground state, 2 runs (12 atoms): 25 s (128 k-points) and 26 s (5×5×5 k-mesh, 5×5×5 k-mesh for the density and further k-points of its own for the field's response) on 16 vCPUs (AMD EPYC).", "Together these used 20 vCPU-hours."]}}